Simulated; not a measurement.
{"film": "amorphous In–Sc oxide (In:Sc = 5:1)", "atoms_in_a_cell": {"In": 50, "Sc": 10, "O": 90}, "method": "Plane-wave PAW calculations in our DFT code, on periodic amorphous cells of 52 to 72 metal atoms, which a learned potential quenched and r²SCAN relaxed. The other methods are single points there, and the nuclei are at rest. DD-PBE0 has 1/ε∞ of exact exchange, and HISS is a double range-separated hybrid. DD-RSH-CAM has Thomas and Fermi's range here, counting any filled outer d shells, which isn't fitted to ε(q) as the published method's is. In the gaps that share is 0.246 and that range 1.26 Å⁻¹, while for ε∞ DD-PBE0's share is 1.11 over r²SCAN's ε∞ of the cell. The structures are from the one k-point (¼, ¼, ¼), and the levels and masses from a 2×2×2 mesh that includes Γ. Permittivities are by perturbation theory, with the field on a shifted 2×2×2 mesh in r²SCAN, and at that one k-point in DD-PBE0, which lowered a hybrid's ε∞ by 1% in a cell of InGaZnO₄. The middle of the smooth cutoff is at 540 eV, or 510 in the hybrids and 570 in TASK, and the ageing's trials were at 330.", "film's_making": "The film is modelled by 6 cubic and periodic cells of 150 atoms, with no surface and no hydrogen of their own. They're fully oxidised (In at +3, Sc at +3), so no cation dopes them, and they have no carriers. A learned potential cooled each from a melt, at 30 K/ps from 1,900 to 700 K, at no pressure. Its cations began mixed at random, and cells so small can't show whether they would separate. 2 more of this film's cells were dropped for beginning to crystallise. r²SCAN relaxed the cells to zero pressure, though a cube keeps a shear stress, mostly of 1 to 2 GPa, and aged them: it put a vacancy (neutral, and +2) or a proton at each O, or a hydride beside each metal atom, relaxed, undid that and relaxed again, and kept forms that were over 0.04 eV lower with no O–O or metal–metal bond. A wider search can still find lower ones. A sputtered or ALD film isn't made so, and its structure may differ.", "definitions": "The gap is from the highest filled level to the lowest empty one. The former is a localised tail state, so it isn't a Tauc gap. An edge's zero is the electrostatic potential within 0.5 Å of the O nuclei, less the free atom's, as a mean. It depends on the PAW datasets, so only changes between films in one method mean anything. Those aren't band offsets, since the zero moves with O's neighbours, as a core level does. The mass is the mean of three at the conduction band's minimum, with no carriers. The ions' part is harmonic and at fixed strain, and one soft mode can raise it greatly, so a film's is its cells' median. A metal atom is bonded to each O within 2.65 Å for In and 2.7 Å for Sc. The number of atoms that a state is spread over is the inverse of the sum of their shares' squares. Bragg strength is the mean of the three largest |⟨exp(ik·r)⟩|², and crystal-like atoms are counted by Steinhardt's q₆, each for the more ordered of the cations and the anions. A cell that passed 0.35 or 25% was dropped.", "known_errors": "The following tests are of the same methods in amorphous In–Ga–Zn oxides, and not in this film. In one cell of InGaZnO₄, Γ alone gave gaps within 0.05 eV (1.1%) of this mesh's in r²SCAN, TASK, HSE06, PBE0, DD-RSH-CAM and G₀W₀, and finer meshes raised r²SCAN's ε∞ by 0.4%. G₀W₀'s gap there, at Γ, was 21% wider from HSE06 than from r²SCAN. Before any ageing, eight cells of InGaZnO₄ that were three times as large had mean gaps at Γ 11 ± 4% narrower in r²SCAN and 7 ± 2% in HSE06 than eight of 168 atoms (with standard errors). So the gap isn't converged in size, probably since a larger cell holds a deeper tail state. In r²SCAN those cells were 1.3 ± 0.8% denser, and their mean bonds 0.1 to 0.2% longer. For ten cells drawn at random across the films, r²SCAN in VASP (at 600 eV, with its own PAW datasets) gave gaps at Γ 1.2 to 2.7% narrower than our DFT code's, and pressures of 0.8 to 1.1 GPa, which our DFT code's stiffnesses turn into 0.8 to 1.2% more volume. With harder datasets, at 750 eV and Γ alone, one of them had −0.6 GPa.", "lab_check": "Measured amorphous oxides with Sn, Si or Mg were compared with the nearest of our films, or with a mean of two. Films with W, Al, Hf or any other added cation weren't checked, nor were any masses, edges or permittivities. Four densities, of In–Si and In–Sn oxides, were 7.2% off in r²SCAN (root mean square), and their changes by 60% of the measured ones, which misses our bars of 5 and 50%. In–Si's three were 5 to 9% too high and In–Sn's 4% too low, but they were measured in different ways. With no bar set, ours were 16 and 21% denser than an ALD Sn–Zn oxide and SnO₂ from solution. The peaks of nine In–O, Sn–O and Zn–O bond lengths were 0.8% off (root mean square), within our bar of 2%. Against six measured gaps of oxides with Sn or Mg, HSE06's were 17 to 45% too narrow (31% on average), which misses our bar of 15%, r²SCAN's 63% and TASK's 36%, while DD-RSH-CAM's were on average 18% too wide. HISS's and DD-PBE0's were 12 and 15% off, either way (root mean squares). No method gave the changes from film to film better than guessing none, though the papers' ways of reading a gap differ by about as much as their films do. A measured gap is an extrapolated onset, which leaves out the tail states that set these.", "cell": 5, "structure_in_r²SCAN": {"cube's_side_Å": 12.5584, "positions_Å": ["In 4.977 11.596 3.095", "In 3.925 5.748 1.907", "In 4.145 0.239 9.080", "In 2.145 4.258 10.942", "In 7.685 0.592 2.266", "In 4.249 2.398 2.379", "In 12.509 1.578 6.394", "In 3.434 8.785 2.659", "In 9.886 0.587 7.764", "In 6.763 5.319 7.977", "In 8.706 2.637 5.564", "In 8.247 5.458 11.132", "In 5.398 4.243 11.504", "In 3.920 6.663 6.122", "In 10.828 10.108 6.150", "In 8.152 6.076 4.838", "In 6.045 1.012 11.693", "In 4.712 10.290 6.341", "In 9.001 2.075 11.395", "In 10.316 6.567 2.456", "In 6.372 8.080 10.415", "In 12.298 1.574 10.418", "In 6.870 7.338 1.014", "In 10.165 3.828 8.478", "In 0.080 7.642 10.425", "In 2.824 1.209 12.299", "In 0.633 5.054 1.900", "In 10.915 12.072 0.480", "In 10.363 3.040 2.332", "In 5.338 3.959 5.100", "In 7.914 10.905 0.043", "In 3.177 6.435 9.051", "In 0.666 1.622 3.009", "In 7.129 2.227 8.539", "In 1.656 11.486 2.094", "In 1.408 10.875 5.049", "In 11.378 4.634 11.784", "In 0.591 5.445 7.422", "In 0.996 7.599 4.304", "In 4.822 10.554 12.302", "In 7.041 10.996 8.908", "In 1.266 10.674 11.312", "In 7.180 12.284 5.436", "In 7.276 4.263 2.193", "In 8.503 9.790 3.135", "In 3.350 7.592 11.921", "In 10.587 12.322 3.804", "In 10.010 8.342 11.972", "In 3.258 0.883 5.598", "In 0.730 11.784 8.380", "Sc 5.764 7.955 4.313", "Sc 1.874 3.956 4.768", "Sc 3.763 3.621 7.964", "Sc 0.923 8.727 7.527", "Sc 10.629 10.497 9.721", "Sc 3.313 9.756 9.214", "Sc 12.481 8.842 1.468", "Sc 7.621 8.629 6.816", "Sc 10.155 7.059 8.159", "Sc 11.384 4.689 5.206", "O 0.644 5.787 5.197", "O 8.380 2.577 1.752", "O 0.328 8.953 12.086", "O 6.793 5.205 0.297", "O 7.400 3.978 4.517", "O 2.624 9.911 6.979", "O 11.345 6.673 11.783", "O 8.119 7.477 11.760", "O 4.290 8.028 9.752", "O 8.227 3.809 7.552", "O 7.909 1.077 6.857", "O 1.401 9.467 3.075", "O 4.660 2.377 0.190", "O 10.454 8.397 1.484", "O 2.608 7.417 1.306", "O 7.978 0.538 12.287", "O 6.607 10.374 10.971", "O 5.358 8.249 12.301", "O 4.706 5.737 7.884", "O 6.100 11.768 0.879", "O 10.228 6.277 4.496", "O 7.339 8.821 8.785", "O 10.933 5.328 7.125", "O 2.898 11.932 3.922", "O 7.085 11.312 3.581", "O 12.216 10.811 1.415", "O 9.234 1.955 9.319", "O 6.267 0.499 9.390", "O 6.479 5.812 10.058", "O 8.716 0.851 4.229", "O 6.901 2.839 10.764", "O 5.762 6.032 5.043", "O 3.943 2.553 4.479", "O 10.063 3.528 4.284", "O 1.379 9.152 9.442", "O 5.700 3.377 7.292", "O 12.281 7.175 8.344", "O 12.083 0.953 8.414", "O 7.707 8.299 4.552", "O 5.253 7.344 2.414", "O 5.725 1.024 2.888", "O 9.663 8.675 7.000", "O 10.509 2.406 6.768", "O 2.396 11.672 9.549", "O 5.402 8.319 6.351", "O 0.209 9.156 5.581", "O 1.394 12.421 6.506", "O 8.156 6.174 2.533", "O 0.219 12.156 3.740", "O 7.100 10.645 6.712", "O 3.818 5.387 12.344", "O 11.265 1.174 2.250", "O 10.909 1.273 11.942", "O 1.906 6.530 10.734", "O 1.993 4.635 8.745", "O 12.533 6.974 2.558", "O 9.458 5.659 9.445", "O 3.664 10.619 1.597", "O 9.420 3.993 11.950", "O 9.250 11.730 1.821", "O 8.031 6.579 6.914", "O 3.326 4.561 6.029", "O 2.457 4.633 2.837", "O 10.152 10.312 4.203", "O 3.478 1.598 7.656", "O 10.589 8.513 9.910", "O 0.766 4.333 12.519", "O 2.185 7.102 7.297", "O 1.480 1.910 4.895", "O 0.021 3.620 3.374", "O 11.934 10.256 7.964", "O 5.249 4.232 2.654", "O 12.192 11.685 10.408", "O 11.705 3.584 9.972", "O 9.164 11.486 8.822", "O 5.027 12.244 5.593", "O 9.850 10.529 11.764", "O 3.095 7.407 4.315", "O 3.162 9.721 11.377", "O 0.412 3.633 6.340", "O 1.689 2.147 10.863", "O 4.744 9.721 4.095", "O 4.274 0.007 11.264", "O 4.035 3.741 10.013", "O 7.685 9.233 1.365", "O 1.549 12.186 0.128", "O 2.402 1.515 1.839", "O 4.866 10.857 8.458", "O 10.937 12.301 6.023", "O 10.996 4.826 1.464"], "greatest_shear_stress_from_being_held_cubic_GPa": 1.5}, "network_in_r²SCAN": {"percent_of_atoms_by_their_number_of_bonds": {"In": {"5": 44, "6": 52, "7": 4}, "Sc": {"5": 30, "6": 60, "7": 10}, "O": {"3": 29, "4": 67, "5": 4}}, "bonds'_quartiles_Å": {"In–O": [2.11, 2.162, 2.243], "Sc–O": [2.052, 2.097, 2.193]}, "percent_of_linked_polyhedra_that_share": {"a corner": 67, "an edge": 31, "a face": 2}, "radius_of_a_cell's_widest_void_to_the_nuclei_Å": 2.4, "Bragg_strength": 0.18, "percent_of_crystal-like_atoms": 1, "mean_Bader_charges_e": {"In": 1.93, "Sc": 2.09, "O": -1.3}}, "edge_states_in_HSE06": {"highest_filled": {"atoms_that_it_is_spread_over": 17, "percent_on": {"In": 6, "Sc": 1, "O": 93}}, "lowest_empty": {"atoms_that_it_is_spread_over": 129, "percent_on": {"In": 42, "Sc": 2, "O": 55}}}, "warnings_on_these_values": ["permittivities: soft_polar_mode", "DD-PBE0's ε∞: coarse_field_mesh"], "values": {"gap, in eV": {"r²SCAN": 1.55, "TASK": 2.44, "HSE06": 2.47, "HISS": 3.33, "DD-PBE0": 3.13, "DD-RSH-CAM": 3.78}, "valence edge against a reference at the O atoms, in eV": {"r²SCAN": -10.64, "TASK": -11.19, "HSE06": -11.33, "HISS": -12.35, "DD-PBE0": -11.71, "DD-RSH-CAM": -12.43}, "conduction edge against a reference at the O atoms, in eV": {"r²SCAN": -9.09, "TASK": -8.75, "HSE06": -8.86, "HISS": -9.02, "DD-PBE0": -8.58, "DD-RSH-CAM": -8.64}, "electron's effective mass, in m₀": {"r²SCAN": 0.258, "TASK": 0.309, "HSE06": 0.272}, "optical permittivity ε∞": {"r²SCAN": 4.46, "DD-PBE0": 4.05}, "ions' part of the static permittivity": {"r²SCAN": 14.7}, "density, in g/cm³": {"r²SCAN": 6.4}, "mean In–O bond, in Å": {"r²SCAN": 2.189}, "mean Sc–O bond, in Å": {"r²SCAN": 2.138}, "mean number of bonds of In": {"r²SCAN": 5.6}, "mean number of bonds of Sc": {"r²SCAN": 5.8}, "mean number of bonds of O": {"r²SCAN": 3.76}}, "ageing_in_r²SCAN": {"trials": 330, "distinct_lower_forms_found,_summed_over_their_rounds": 0, "lower_forms_taken": 0, "each_cell's_fall_in_energy_eV": [0.0], "like_trials_afterwards_at_random_sites": 24, "falls_of_over_0.04_eV_in_those": []}, "note_on_the_runs": "A run of the ageing, or of its test, holds up to about 50 relaxations, of which only the longest gives the steps and atoms below. A figure in a warning there is one run's.", "run_times": ["anneals by molecular dynamics, and relaxations with a learned potential, and not DFT, 3 runs (150 atoms): 81 to 878 s each on one shared H100.", "r²SCAN relaxation of the atoms and the volume, in our DFT code (150 atoms): 42 s on 16 vCPUs (AMD EPYC).", "rough r²SCAN relaxations that age the cell, in our DFT code, 110 runs (149 to 151 atoms): 180 to 1,522 s each on 8 vCPUs (AMD EPYC, Intel Xeon).", "permittivities by perturbation theory, in r²SCAN and then DD-PBE0, in our DFT code (150 atoms): 2,140 s on 32 vCPUs (AMD EPYC).", "single points in r²SCAN, TASK, HSE06, HISS, DD-PBE0, DD-RSH-CAM, with the search for lower states, in our DFT code (150 atoms): 158 s on one H100.", "effective masses by perturbation theory, in r²SCAN, TASK and HSE06, in our DFT code (150 atoms): 20 s on one H100.", "r²SCAN relaxations that test the cell's ageing, in our DFT code (149 atoms): 3,215 s on 16 vCPUs (Intel Xeon)."]}